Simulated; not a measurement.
{"formula": "AcSF", "space_group": "P4/nmm", "property": "point defect", "of": {"defect": "S vacancy"}, "method": {"name": "DD-RSH-CAM supercell at one k-point, with the atoms held where r²SCAN left them after a search in PBEsol, and corrected for its size", "program": "VASP 6.6.1, with our DFT code for the band gap and the permittivities, and pydefect 0.10.1 for the correction", "known_error": "Seven anion vacancies' levels were 0.2 eV from measured ones on average."}, "notes": ["Charges from +2 to 0 were calculated, in a supercell of 48 atoms whose images lie 11.0 Å apart. There, at one mean-value k-point, away from Γ, VASP relaxed six defect structures with PBEsol, and then, with r²SCAN, the best at each charge that the defect held. A relaxation stops, often at its first step in the second functional, once it is predicted to gain under 4 meV more in the first or 8 meV in the second, and that gain is counted. One that runs out of steps may have up to 50 meV left. The size correction (after Kumagai and Oba) uses a static permittivity of 15.4 to 15.9 by axis.", "In our tests on seven alkali halides, DD-RSH-CAM's gap was within 0.45 eV of the measured one in five, and 0.8 and 1.3 eV too wide in the two fluorides. So this gap may be too wide, and levels may lie nearer one edge or both than is given.", "The remaining notes are on the crystal's structure and ground state.", "The gap in r²SCAN is typically 20 to 30% too narrow, by our tests."], "caution": "Some of these results are doubtful; see the notes after them.", "values": {"host_band_gap_eV": 3.58, "stable_charges": [2, 1, 0], "further_charges_may_be_stable": true, "transition_levels": [{"charges": "+2/+1", "above_valence_band_eV": 2.96, "below_conduction_band_eV": 0.62}, {"charges": "+1/0", "above_valence_band_eV": null, "below_conduction_band_eV": null}]}, "structure": {"origin_choice": 2, "cell": {"a": 4.218, "c": 7.1}, "sites": [["Ac", "2c", 0.25, 0.25, 0.2299], ["S", "2c", 0.25, 0.25, 0.6566], ["F", "2a", 0.75, 0.25, 0]], "relaxed_in": "r²SCAN", "starting_structure": "a guess, made by putting other elements into another crystal's structure, and relaxing or resizing it with learned potentials"}, "ground_state": {"method": "r²SCAN", "program": "our DFT code", "energy_above_hull_meV_per_atom": 0, "magnetic_order": "none"}, "notes_on_the_results": {"notes": ["VASP then ran DD-RSH-CAM on three of the defect's structures and on the perfect cell, with the atoms held. Those are the states that were stable in r²SCAN or might become so, and the hybrid hasn't tested any other charge. The valence-band top is the perfect cell's highest level, moved by r²SCAN's step from its k-point to the true top, and the gap of 3.6 eV is DD-RSH-CAM's by our DFT code. These values leave out spin–orbit coupling, which narrows the ground state's gap by 0.07 eV. DD-RSH-CAM's share of exact exchange falls from 100% at short range to 22% at long range, which is the inverse of the crystal's electronic permittivity, and is half way between at 0.4 Å.", "As the Fermi level rises through the gap, the defect's charge goes from +2 to +1, then 0. (+2/+1) lies 2.96 eV above the valence-band top and 0.62 eV below the conduction-band bottom. (+1/0) isn't settled: at a charge of 0, a further electron may well be held like the one before it, but this method can't show by how much. It isn't known whether the defect can turn negative.", "Counting from the valence-band top, the study from r²SCAN's energies, in HSE06's gap of 2.9 eV, has (+2/+1) at 2.46 eV; (+1/0) not settled. That puts (+2/+1) 0.46 eV below HSE06's conduction-band bottom.", "At a charge of +2, its 5 nearest Ac (at first 3.03 to 3.09 Å away) move about 0.15 Å outwards, and its 4 nearest F (at first 3.22 Å away) move about 0.3 Å inwards. At a charge of +1, with one unpaired electron and 78% of the atoms' spin on five Ac, its 5 nearest Ac (at first 3.03 to 3.09 Å away) move about 0.05 Å outwards, and its 4 nearest F (at first 3.22 Å away) move about 0.15 Å inwards.", "These further numbers aren't settled. By DD-RSH-CAM's own states, at +2, +1 and 0, (+1/0) lies 0.11 eV inside the conduction band."]}, "run_times": {"this_property": ["Our DFT code, r²SCAN DFPT permittivity and Born charges with their ground state (6 atoms, 128 k-points, 128-point k-mesh for the field's response in a reduced basis, 864-point k-mesh for the sum of the electric susceptibility): 3.6 min on 4 vCPUs (Intel Xeon).", "Our DFT code, RPA@r²SCAN dielectric matrix at one q-point with its ground state (6 atoms, 4 k-points, 1,134 empty bands, 150 eV screening cutoff): 17 s on 16 vCPUs (Intel Xeon).", "Our DFT code, DD-RSH-CAM single point (6 atoms, 64 k-points): 13 s on 16 vCPUs (AMD EPYC).", "Our DFT code, DD-RSH-CAM's screened stand-in single point with band energies (6 atoms, 64 k-points, bands at 1 k-point): 58 s on 16 vCPUs (Intel Xeon).", "Our DFT code, r²SCAN single point (6 atoms, 64 k-points): 4 s on 4 vCPUs (Intel Xeon).", "Our DFT code, HSE06 single point with band energies (6 atoms, 64 k-points, bands at 1 k-point): 24 s on 16 vCPUs (AMD EPYC).", "Our DFT code, r²SCAN single point with band energies (6 atoms, 144 k-points, bands at 4 k-points): 7 s on 4 vCPUs (Intel Xeon).", "Our DFT code, r²SCAN DFPT Γ-point phonons, permittivity and Born charges with their ground state (6 atoms, 128 k-points, 128-point k-mesh for the field's response in a reduced basis, 864-point k-mesh for the sum of the electric susceptibility): 65 s on 16 vCPUs (Intel Xeon).", "pydefect, finite-size charge corrections, 8 runs: 1 to 3 s each on 4 vCPUs (AMD EPYC), summing to 17 s.", "Its runs, timed or not, include those on the perfect crystal, and the semilocal search for the defect's structures."]}}